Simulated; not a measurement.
{"formula": "Ag2PdCr2S6", "space_group": "C2/m", "property": "lattice thermal conductivity", "of": {"temperature_K": 600}, "method": {"name": "the phonons' Boltzmann equation with three-phonon, four-phonon and isotope scattering but none by spins, and wave-like tunnelling between branches, on forces from r²SCAN", "program": "The DFT code, phono3py 4.13 and FourPhonon 1.3, with our own scripts for the force constants", "known_error": "In our test of r²SCAN near 300 K on 7 crystals with such strongly damped phonons, it was typically a factor of 1.4 from the measured value, and mostly too low. None of those was a metal or a magnet, or held hydrogen."}, "notes": ["The crystal is taken as perfectly ordered, and any mixing of its elements on one kind of site, as in a solid solution, would usually lower the conductivity, and greatly if their masses differ widely.", "The conductivity is a mean over directions, for the perfect lattice as it is at 0 K, whether or not that survives to this temperature.", "The force constants were fitted to the forces in 64 randomly displaced supercells, with Born charges found by perturbation theory with PBEsol+U, on the crystal as relaxed in that, with a U of 2.8 eV on Cr.", "The forces are those of the antiferromagnetic state that was calculated, at 0 K. Heat that the spins carry is left out, and so is their scattering of phonons. That scattering would lower the lattice's part, above all where the spins are disordered. In our test at 300 K, MnF₂, MnO and MnTe, and NiO and Fe₂O₃ with a U, came out at 0.7 to 1.4 times their measured conductivities, but Cr₂O₃ at 3.4 times.", "The strongest bonds set the cubic forces' share, which says little of a loosely held atom.", "The carriers' medians are weighted by the heat that each mode carries, and that of the free path needn't be the product of the other two. These medians follow whichever modes still carry the heat, so more scattering can raise them.", "Branches are counted from the lowest at each wavevector.", "The phonons' mesh has 810 wavevectors, and a listed mode's share of the heat is that of all its equivalent wavevectors together. The modes nearest Γ also stand for the longer waves that the mesh misses, so their shares, and those of the lowest frequencies, depend on the mesh. The four-phonon rates are sampled at random, so the lifetime and share of a mode that is scattered mostly that way can be far off.", "Tunnelling between branches is in the conductivity, and is left out of the shares of the heat and of the medians.", "An element's sites are numbered in the order in which the structure lists them.", "The heat capacity and the diffusivity too are the vibrations' alone.", "Wavevectors q are in the reciprocal axes of the conventional cell.", "The remaining notes are on the crystal's structure and ground state.", "r²SCAN can choose the wrong magnetic order, or give one to a crystal that really has none."], "caution": "Some of these results are doubtful; see the notes after them.", "structure": {"cell": {"a": 6.089, "b": 10.389, "c": 7.16, "beta": 96.99}, "sites": [["Ag", "4g", 0, 0.1507, 0], ["Pd", "2c", 0, 0, 0.5], ["Cr", "4h", 0, 0.3426, 0.5], ["S", "4i", 0.3542, 0, 0.6917], ["S", "8j", 0.1403, 0.1678, 0.3223]], "relaxed_in": "r²SCAN", "starting_structure": "a calculated one from the Alexandria database"}, "values": {"conductivity_W_per_m_K": 2.5, "conductivity_by_axis_W_per_m_K": {"a": 2.8, "b": 2.6, "c": 1.9}, "principal_conductivities_W_per_m_K": [1.7, 2.6, 3.2], "isotopically_pure_conductivity_W_per_m_K": 2.5, "conductivity_in_100_nm_grains_W_per_m_K": 2.2, "conductivity_by_axis_within_one_100_nm_grain_W_per_m_K": {"a": 2.5, "b": 2.4, "c": 1.6}, "frequency_below_which_heat_is_carried_in_100_nm_grains_cm-1": {"50%": 95, "90%": 174}, "percent_of_heat_by_the_lowest_three_branches_in_100_nm_grains": 12, "lattice_thermal_diffusivity_mm2_per_s": 1.3, "isochoric_heat_capacity_MJ_per_m3_K": 1.97, "heat_carriers": {"median_free_path_nm": 8.5, "median_speed_km_per_s": 2.5, "median_lifetime_ps": 3.3, "percent_of_heat_capacity_that_carries_half_the_heat": 3.8}, "frequency_below_which_heat_is_carried_cm-1": {"50%": 92, "90%": 170}, "percent_of_heat_by_frequency_cm-1": {"0 to 25": 15, "25 to 50": 7, "50 to 75": 12, "75 to 100": 25, "100 to 125": 16, "125 to 150": 9, "150 to 175": 8, "175 to 200": 3, "200 to 225": 1, "over 225": 4}, "percent_of_heat_by_branch": {"1": 12, "2": 4, "3": 2, "4": 4, "5": 13, "6": 18, "7 to 33": 48}, "modes_that_carry_the_most_heat": [{"branch": 1, "at": "q = (1/9, 1/5, 0)", "equivalent_wavevectors": 4, "frequency_cm-1": 13, "speed_km_per_s": 3.9, "lifetime_ps": 26, "percent_of_heat": 2.6}, {"branch": 1, "at": "q = (1/9, 0, 0)", "equivalent_wavevectors": 2, "frequency_cm-1": 11, "speed_km_per_s": 4.4, "lifetime_ps": 32, "percent_of_heat": 2.4}, {"branch": 1, "at": "q = (1/9, 0, −1/9)", "equivalent_wavevectors": 2, "frequency_cm-1": 17, "speed_km_per_s": 2.4, "lifetime_ps": 72, "percent_of_heat": 1.4}, {"branch": 1, "at": "q = (0, 1/5, 1/9)", "equivalent_wavevectors": 4, "frequency_cm-1": 18, "speed_km_per_s": 2.3, "lifetime_ps": 27, "percent_of_heat": 0.9}, {"branch": 2, "at": "q = (1/9, 0, −1/9)", "equivalent_wavevectors": 2, "frequency_cm-1": 19, "speed_km_per_s": 5.1, "lifetime_ps": 10.0, "percent_of_heat": 0.8}, {"branch": 4, "at": "q = (0, 0, 1/9)", "equivalent_wavevectors": 2, "frequency_cm-1": 30, "speed_km_per_s": 5.8, "lifetime_ps": 8.5, "percent_of_heat": 0.8}, {"branch": 1, "at": "q = (1/9, 1/5, −1/9)", "equivalent_wavevectors": 4, "frequency_cm-1": 19, "speed_km_per_s": 4.4, "lifetime_ps": 6.9, "percent_of_heat": 0.8}, {"branch": 1, "at": "q = (1/9, 0, 1/9)", "equivalent_wavevectors": 2, "frequency_cm-1": 18, "speed_km_per_s": 2.6, "lifetime_ps": 41, "percent_of_heat": 0.8}], "heat_capacity_weighted_anharmonic_linewidth_percent_of_frequency": 6.4, "that_linewidth_without_four_phonon_scattering_percent": 1.3, "cubic_forces_at_classical_thermal_displacements_percent_of_harmonic": 24, "four_phonon_percent_of_heat_carrying_phonons_scattering": 25, "tunnelling_percent_of_conductivity": 8}, "ground_state": {"method": "r²SCAN", "program": "dft", "energy_above_hull_meV_per_atom": 52, "magnetic_order": "antiferromagnetic"}, "notes_on_the_results": {"notes": ["The direction of the lowest principal value lies 22° from c.", "The conductivity would be 63% higher without four-phonon scattering, and unchanged in the relaxation-time approximation. The rise without four-phonon scattering is more than those collisions' share suggests, partly since it rests on modes with little other scattering, which are sampled coarsely.", "Our own correction for the longest sound waves, which phono3py's mesh samples poorly, gives 5% of the conductivity.", "The grains' walls are taken to scatter every phonon. The conductivity in grains includes 0.19 W/(m K) of tunnelling, which was calculated again with the walls' scattering added to the modes' widths. The values by axis within one grain include tunnelling.", "Tunnelling isn't calculated again for the mean values without four-phonon scattering and with one isotope of each element, but is held at 0.19 W/(m K).", "By the fitted force constants, the lowest optical mode at Γ is 24 cm⁻¹, moving the atoms mostly along a, with 99% of its kinetic energy on Ag; and the lowest mode of the waves that double the cell, at q = (0, 0, 1/2), is 13 cm⁻¹, moving the atoms mostly along a, with 47% of its kinetic energy on S (30% on S2 and 17% on S1), 26% on Pd and 26% on Cr. Under 40 cm⁻¹ the fit can be off by tens of cm⁻¹, and can hide a weak instability. A mode can be low because its atoms are heavy, so these shares needn't show which atom is held most loosely.", "At 600 K its phonons are strongly damped. Heat then also shifts their frequencies, which is left out, and can change the value by a third or more.", "In its harmonic spectrum, by frozen waves, a mode at Γ or on the zone's boundary is too soft, beside the calculation's noise, to be sure of its frequency or that it's real.", "The remaining notes are on the crystal's structure and ground state.", "Without a U, the gap in r²SCAN of a compound with moments on an open d shell can be several times too narrow."]}, "run_times": {"this_property": ["Drawing of randomly displaced supercells: 2 s on 4 vCPUs (AMD EPYC).", "r²SCAN single point, 68 runs (spin-polarised): from 12 s (66 atoms, 4 k-points) to 4.1 min (110 atoms, 9 k-points) on 16 vCPUs, summing to 69 min.", "PBEsol+U single point (22 atoms, 30 k-points, spin-polarised): 34 s on 4 vCPUs (Intel Xeon).", "PBEsol+U single point, 2 runs (22 atoms, 96 k-points, spin-polarised): 23 to 29 s each on 16 vCPUs (Intel Xeon).", "PBEsol+U relaxation (22 atoms, 45 k-points, spin-polarised, 5 steps): 21 s on 16 vCPUs (Intel Xeon).", "PBEsol+U single point with band energies, 3 runs (22 atoms, 96 k-points, spin-polarised): from 29 s (bands at 10 k-points) to 61 s (bands at 105 k-points) on 16 vCPUs, summing to 2.2 min.", "PBEsol+U DFPT permittivity and Born charges with their ground state (22 atoms, 60 k-points, further k-points of its own for the field's response, spin-polarised): 4.9 min on 16 vCPUs (Intel Xeon).", "phono3py and FourPhonon, phonon Boltzmann transport with three-phonon scattering and randomly sampled four-phonon processes, after a fit of force constants to given forces (11 atoms, 810 three-phonon q-points): 5.5 min on 16 vCPUs (AMD EPYC).", "Together these used 22 vCPU-hours."]}}